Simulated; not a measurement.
{"formula": "BaSrBiSbO6", "space_group": "R3", "property": "refractive index and optical absorption", "method": {"name": "r²SCAN by independent particles, moved to HSE06's gap, without excitons, local fields, phonons or spin–orbit coupling", "program": "our DFT code", "known_error": "In our tests on 54 crystals with direct gaps over 1.2 eV, it missed the refractive index measured below the gap by 3% on average, while Abbe numbers were about a quarter too high, and absorption near the edge was often only half the measured."}, "notes": ["The onsets share the error of HSE06's gap. In our tests on 56 compounds of Tl, Pb or Bi, HSE06 without spin–orbit coupling missed the measured gap by 0.5 eV on average, and was usually too wide.", "Coordinates of k are in the reciprocal axes of the conventional cell.", "The remaining notes are on the crystal's structure and ground state.", "With spin–orbit coupling a gap in r²SCAN is usually too narrow, so it needn't be nearer the real one than the gap without."], "caution": "Some of these results are doubtful; see the notes after them.", "structure": {"cell": {"a": 6.05, "c": 14.47}, "sites": [["Ba", "3a", 0, 0, 0], ["Sr", "3a", 0, 0, 0.4884], ["Bi", "3a", 0, 0, 0.7485], ["Sb", "3a", 0, 0, 0.2491], ["O", "9b", 0.0333, 0.5758, 0.9984], ["O", "9b", 0.1036, 0.3654, 0.8382]], "relaxed_in": "r²SCAN", "starting_structure": "a calculated one from the Materials Project"}, "values": {"refractive_index_at_long_wavelengths": 2.12, "electronic_permittivity": 4.52, "refractive_index_at_589_nm": 2.2, "refractive_index_at_589_nm_by_polarisation": {"across c": 2.22, "along c": 2.16}, "birefringence_at_long_wavelengths": 0.052, "birefringence_at_589_nm": 0.058, "abbe_number": 19, "onset_of_direct_absorption_at_1_per_μm_eV": 3.99, "onset_above_band_gap_eV": 0.88, "onset_of_direct_absorption_at_10_per_μm_eV": 4.02, "direct_absorption_at_589_nm_per_μm": 0, "efficiency_of_an_ideal_solar_cell_0.5_μm_thick_by_direct_absorption_percent": 0.0}, "ground_state": {"method": "r²SCAN", "program": "our DFT code", "energy_above_hull_meV_per_atom": 21, "magnetic_order": "none"}, "repeats": [{"of": "an absorption spectrum", "report": ["Optical spectrum by independent particles, in VASP with r²SCAN, on the structure that r²SCAN relaxed in our DFT code, without excitons, local fields, phonons or spin–orbit coupling. It takes from our DFT code what the highest bands add to ε₁. VASP's own direct gap at our DFT code's k-point is 3.30 eV, against 3.31 in our DFT code. VASP's spectrum is moved to the first run's gaps in HSE06, which weren't repeated here.", "It gives: Kane energy of the transition across the least direct gap, 2.37 eV; photon energy at which absorption reaches 1 per μm, 4.00 eV; height of the onset of absorption above the band gap, 0.89 eV; absorption coefficient at 589 nm, 0.00 per μm; spread of the onset of absorption between polarisations, 0.03 eV; refractive index at 589 nm, 2.20; birefringence at 589 nm, 0.058; electronic permittivity by independent particles, 4.52; Abbe number, 19.7; long-wave birefringence by independent particles, 0.052; limiting solar efficiency of a film 500 nm thick, 0.0%."]}], "notes_on_the_results": {"notes": ["Every transition is moved up by 0.68 eV, which makes the least direct gap 3.99 eV, as in HSE06. The band gap in HSE06 is 3.10 eV, and without phonons nothing is absorbed between the two.", "The transition across r²SCAN's least direct gap, at the zone-boundary point k = (0.5, 0, 0.5), is allowed: its Kane energy 2|p|²/m is 2.39 eV, as a mean over polarisations (3.2 across c and 0.76 along c).", "Up to 11 eV, the mean ε₂, smoothed, has peaks of 4.4 at 4.4 eV, 5.4 at 5.7 eV, 4.2 at 7.3 eV and 4.9 at 9.9 eV.", "Sunlight (AM1.5G) offers 1.3 mA/cm² above the band gap of 3.10 eV, of which a film 500 nm thick on a mirror, with no reflection at its front, absorbs 0.0 by direct transitions. With only the radiative loss of a perfect absorber with that gap, a film's efficiency would be 0.0%. With so indirect a gap a real film also absorbs with a phonon's help, as silicon does, and could be far more efficient.", "Spin–orbit coupling, which is left out, narrows the least direct gap by 0.29 eV, and may move the onsets by as much.", "The remaining notes are on the crystal's structure and ground state.", "Without spin–orbit coupling, a wide gap in r²SCAN of an oxide of Bi is typically within about 10% of the measured edge of absorption."]}, "run_times": {"this_property": ["Our DFT code, HSE06 single point with band energies (10 atoms, 4×4×4 k-mesh, bands at 1 k-point): 27 s on 16 vCPUs (AMD EPYC).", "Our DFT code, r²SCAN single point with independent-particle optics, 2 runs (10 atoms, 5×5×5 k-mesh): 15 s (1 k-point for the optics, 27 empty bands) and 5.7 min (43 empty bands) on 4 vCPUs (AMD EPYC).", "Together these used 31 vCPU-minutes."]}}